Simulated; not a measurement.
{"formula": "C20H17ClN2O4", "space_group": "P1", "property": "orbital make-up of the electronic states", "method": {"name": "r²SCAN+rVV10, with Löwdin's projections of the states", "program": "our DFT code", "known_error": "In our tests on 61 crystals, our DFT code and VASP agreed within 0.05 eV on a centre and 1 point on a share nine times in ten, but another choice of orbitals often changes a share by 10 to 60% of itself, and typically moves a centre by 0.1 eV, or by 0.3 for an early metal's d and 0.7 for a metal's p."}, "notes": ["Our DFT code projects the states on free atoms' orbitals, made orthogonal by Löwdin's method, and our own script averages over energy, so counts and shares are approximate.", "A shell's centre is the mean energy of the middle 80% of its filled states, over all its element's atoms, and its marks are the means around their 10% and 90% points. Its count includes its share of the bonds, so a formally empty shell has one too.", "Energies are from the valence-band top, and states are counted down to −12 eV. A shell may have gaps between its marks, so its centre is a mean and needn't be a level. Weight in a distant band can pull a mark far out, and the centre too.", "The shares of the highest filled and the lowest empty state are means over any states that are degenerate with them. Those within 0.3 eV can differ, since a flatter band nearby can outweigh that state.", "The rest of the states lies in shells that aren't named, such as most elements' outer s, or in no orbital, as between the atoms.", "The remaining notes are on the crystal's structure and ground state.", "In a crystal of molecules, the gap in r²SCAN+rVV10 was typically 35 to 45% narrower than by G₀W₀ in our tests."], "caution": "Some of these results are doubtful; see the notes after them.", "values": {"filled_shells": {"C 2p": {"electrons_per_atom": 2.8, "centre_eV": -4.35, "lower_mark_eV": -9.0, "upper_mark_eV": -0.5}, "H 1s": {"electrons_per_atom": 0.7, "centre_eV": -5.36, "lower_mark_eV": -9.5, "upper_mark_eV": -2.5}, "O 2p": {"electrons_per_atom": 4.7, "centre_eV": -3.09, "lower_mark_eV": -7.7, "upper_mark_eV": -0.8}, "N 2p": {"electrons_per_atom": 3.3, "centre_eV": -6.06, "lower_mark_eV": -10.4, "upper_mark_eV": -1.6}, "Cl 3p": {"electrons_per_atom": 1.4, "centre_eV": -7.61, "lower_mark_eV": -7.9, "upper_mark_eV": -6.1}}, "shares_within_0.3_eV_of_the_valence_band_top_percent": {"C 2p": 90, "N 2p": 7, "O 2p": 2, "H 1s": 1, "the rest": 1}, "shares_within_0.3_eV_of_the_conduction_band_bottom_percent": {"C 2p": 79, "N 2p": 16, "H 1s": 1, "the rest": 4}, "shares_of_the_highest_filled_state_percent": {"C 2p": 93, "N 2p": 5, "O 2p": 1, "the rest": 1}, "shares_of_the_lowest_empty_state_percent": {"C 2p": 79, "N 2p": 16, "H 1s": 1, "the rest": 4}}, "structure": {"cell": {"a": 5.442, "b": 8.933, "c": 9.287, "alpha": 70.06, "beta": 81.19, "gamma": 84.18}, "sites": [["C", "1a", 0, 0, 0], ["C", "1a", 0.0327, 0.3473, 0.5926], ["C", "1a", 0.1155, 0.0985, 0.1924], ["C", "1a", 0.1469, 0.0954, 0.0406], ["C", "1a", 0.2751, 0.445, 0.9745], ["C", "1a", 0.278, 0.5937, 0.1562], ["C", "1a", 0.3416, 0.183, 0.9273], ["C", "1a", 0.3708, 0.6235, 0.2743], ["C", "1a", 0.3881, 0.4728, 0.1007], ["C", "1a", 0.5767, 0.5333, 0.3373], ["C", "1a", 0.5925, 0.3823, 0.1641], ["C", "1a", 0.623, 0.3625, 0.8008], ["C", "1a", 0.669, 0.2328, 0.7465], ["C", "1a", 0.687, 0.4133, 0.2816], ["C", "1a", 0.7781, 0.4896, 0.7501], ["C", "1a", 0.7802, 0.9207, 0.2578], ["C", "1a", 0.8155, 0.9147, 0.1083], ["C", "1a", 0.8745, 0.2224, 0.6411], ["C", "1a", 0.933, 0.0105, 0.3001], ["C", "1a", 0.9845, 0.4788, 0.645], ["H", "1a", 0.0288, 0.9933, 0.8844], ["H", "1a", 0.1122, 0.5743, 0.6032], ["H", "1a", 0.086, 0.4053, 0.0156], ["H", "1a", 0.1982, 0.3429, 0.5124], ["H", "1a", 0.1186, 0.6641, 0.1065], ["H", "1a", 0.2377, 0.1651, 0.2271], ["H", "1a", 0.2619, 0.5566, 0.8783], ["H", "1a", 0.2824, 0.7169, 0.3175], ["H", "1a", 0.4764, 0.0156, 0.8166], ["H", "1a", 0.6497, 0.5563, 0.4296], ["H", "1a", 0.6779, 0.2866, 0.1233], ["H", "1a", 0.6366, 0.8545, 0.3429], ["H", "1a", 0.7005, 0.8415, 0.0764], ["H", "1a", 0.7413, 0.5918, 0.7892], ["H", "1a", 0.8468, 0.3426, 0.3301], ["H", "1a", 0.9124, 0.1195, 0.6036], ["H", "1a", 0.9096, 0.0102, 0.4181], ["O", "1a", 0.0573, 0.8456, 0.6986], ["O", "1a", 0.3666, 0.0229, 0.5437], ["O", "1a", 0.4186, 0.7465, 0.5763], ["O", "1a", 0.4484, 0.8355, 0.7853], ["N", "1a", 0.414, 0.3286, 0.9111], ["N", "1a", 0.4892, 0.1261, 0.8265], ["Cl", "1a", 0.3216, 0.8635, 0.6489]], "relaxed_in": "r²SCAN+rVV10", "starting_structure": "a measured one from the Crystallography Open Database"}, "ground_state": {"method": "r²SCAN+rVV10", "program": "our DFT code", "energy_above_hull_meV_per_atom": 385, "magnetic_order": "none"}, "notes_on_the_results": {"notes": ["What a shell has below the lowest energy that is counted, as in the 2s bands of N, O and F, is left out, so its count can be short. That limit may run through a band here, so the marks and centres of N 2p may depend on it.", "The remaining notes are on the crystal's structure and ground state.", "Its volume ends 8% smaller than in the measured structure from which it began. The calculation leaves out thermal and zero-point expansion."]}, "run_times": {"this_property": ["Our DFT code, r²SCAN+rVV10 single point with density of states (44 atoms, 45 k-points, 539-point k-mesh for the density of states): 3.0 min on 16 vCPUs (AMD EPYC)."]}}